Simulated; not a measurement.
{"formula": "Cs2LiCoO4", "space_group": "Fddd", "property": "electric field gradients and quadrupole couplings", "method": {"name": "r²SCAN+U (U = 2.3 eV on Co)", "program": "dft", "known_error": "In our tests on 74 crystals, none a known magnet or with a U, 83 quadrupole couplings lay typically 10% from the measured ones, but small ones can be far off, and in four salts with nearly degenerate d orbitals Fe's Mössbauer splittings were mostly 1.6 to 3 times too large."}, "notes": ["The gradients are for atoms at rest. Vzz is the tensor's principal value of largest size. A coupling is the size of eQVzz/h, for the isotope's tabulated quadrupole moment Q (Stone, IAEA, INDC(NDS)-0833, 2021).", "The gradients are those of the magnetic state, whose order, uneven filling of the orbitals or slight distortion can give a site a gradient or an asymmetry that the structure's symmetry forbids. Where it makes a site's atoms differ, the largest is given. An NQR line leaves out the hyperfine field of that order, which would split it.", "The remaining notes are on the crystal's structure and ground state.", "In our tests on oxides, the gap in r²SCAN with a U missed measured ones by 0.5 eV on average, and was about as often too wide as too narrow.", "r²SCAN+U can choose the wrong magnetic order, or give one to a crystal that really has none."], "caution": "The crystal's structure or ground state is in some doubt; see the notes after the results.", "structure": {"origin_choice": 2, "cell": {"a": 4.943, "b": 12.349, "c": 20.612}, "sites": [["Cs", "16g", 0.125, 0.125, 0.2989], ["Li", "8a", 0.125, 0.125, 0.125], ["Co", "8b", 0.125, 0.125, 0.625], ["O", "32h", 0.0999, 0.2888, 0.8364]], "relaxed_in": "r²SCAN+U (U = 2.3 eV on Co)", "starting_structure": "a calculated one from the Alexandria database"}, "values": {"sites": {"Cs": {"Vzz_1e21_V_per_m2": 7.99, "asymmetry": 0.66, "isotope": "133Cs", "quadrupole_coupling_size_MHz": 0.663, "highest_NQR_line_MHz": 0.135}, "Li": {"Vzz_1e21_V_per_m2": 0.121, "asymmetry": 0.69, "isotope": "7Li", "quadrupole_coupling_size_MHz": 0.117, "highest_NQR_line_MHz": 0.063}, "Co": {"Vzz_1e21_V_per_m2": -0.88, "asymmetry": 0.37, "Vzz_axis": "along a", "isotope": "59Co", "quadrupole_coupling_size_MHz": 8.93, "highest_NQR_line_MHz": 1.89}, "O": {"Vzz_1e21_V_per_m2": 7.91, "asymmetry": 0.52, "isotope": "17O", "quadrupole_coupling_size_MHz": 4.9, "highest_NQR_line_MHz": 1.4}}}, "ground_state": {"method": "r²SCAN+U", "program": "dft", "energy_above_hull_meV_per_atom": 85, "magnetic_order": "antiferromagnetic"}, "notes_on_the_results": {"notes": ["By Löwdin's projections, Co's d orbitals hold 6.96 electrons, and dxy + dx²−y² − (dxz + dyz)/2 − dz² is +0.13, with z along the axis of Vzz. These counts move charge from anions to cations, so they compare only between sites with like neighbours, and to about 0.03 electron. A positive imbalance makes Vzz more positive, but uneven p orbitals, which aren't counted, often outweigh it.", "The remaining notes are on the crystal's structure and ground state.", "The electrons with a U may settle in several states, and this is the lowest that a search found in this cell."]}, "run_times": {"this_property": ["r²SCAN+U single point with electric field gradients (32 atoms, 72 k-points, spin-polarised): 64 s on 16 vCPUs (Intel Xeon).", "r²SCAN+U single point (32 atoms, 72 k-points, spin-polarised): 72 s on 16 vCPUs (Intel Xeon).", "Together these used 36 vCPU-minutes."]}}